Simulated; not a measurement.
{"material": "amorphous SiO₂/largely crystalline HfO₂ with an oxide layer of 75% Sc and 25% Gd", "family": "dipole layers between amorphous silica and largely crystalline hafnia", "design": {"dopant": "Sc", "codopant": "Gd", "share": 25}, "added_cations_1e14_per_cm2": {"Gd": 1.81, "Sc": 5.44}, "method": "Learned potentials made this structure. NEP89 quenched the two films, and PET-MAD relaxed them, and then, with every mass set to 25 u, melted the middle of the stack at 5000 K, held it at 3200 K for 4.5 ps, cooled it to 1400 K in 9 ps and then to 100 K, and relaxed it. r²SCAN in VASP at 420 eV (PAW, Γ point, dipole correction) then relaxed it for up to 12 steps, towards 0.12 eV/Å. Atoms tagged 0 stayed where the potentials put them, and those tagged 2 moved as one body. A threshold shift is the vacuum step of a blank, which is the same stack with a layer of HfO₂, less this stack's. The learned potential is poor for open 4f shells, so it melted Y in place of Gd, and only the DFT relaxation tells the two apart. There Gd is trivalent, with its 4f electrons held in the core, so their levels are left out of the gap. Our DFT code has no PAW file of Eu, Gd or Yb with 4f in the core, so VASP calculated these cells. The undoped ones are our DFT code's.", "check_against_measurements": "This method missed its check: for six elements, differences between mean shifts were 0.32 V off, where 0.25 was allowed and predicting no change gives 0.44. That supports a large change's direction, and not its size. The other quantities are unchecked. Measured with Gd alone, in other stacks: about −0.35 V from a cap of unknown dose, though +0.11 V without the gate's silicon overlayer (Caraveo-Frescas et al., Applied Physics Letters, 2012). Measured with Sc alone, in other stacks: −0.05 V for a whole film of its oxide, with fixed charge taken out (Adachi et al., ECS Transactions 11(4), 157, 2007).", "limits": "There is no silicon channel, gate metal or fixed charge, and the layer was put at the interface by hand. The potentials have no explicit long-range electrostatics. PET-MAD's energies favour large dipoles more than r²SCAN's do, so it probably exaggerates differences between layers. The slab's free faces can set its gap. The melt's height is fixed by an assumed volume for each oxide, which the added thickness mostly repeats.", "note": "This is one small glass. Its step scatters from glass to glass by 0.6 to 1.2 V, depending on the layer, so only the mean of many is a prediction. A state's shares are of its weight inside VASP's PAW spheres, and another division would give other shares.", "zero_of_the_shifts": "The blank only adds HfO₂ to HfO₂, which should shift nothing, yet its vacuum step lies 0.26 ± 0.05 V from that of the stack with no layer, for an unknown cause. So the zero of these shifts is unsure by about that much, and those from the blank were mostly more negative than the measured ones.", "threshold_shift_of_all_cells_V": {"mean": -0.302, "standard_error": 0.073, "cells": 128, "mean_from_the_stack_with_no_layer": -0.037}, "r2SCAN": {"vacuum_step_hafnia_less_silica_eV": -1.576, "slab_gap_eV": 3.753, "highest_filled_state_shares": {"Si": 0.0, "O": 0.92, "Hf": 0.07, "Gd": 0.0, "Sc": 0.0}, "lowest_empty_state_shares": {"Si": 0.0, "O": 0.24, "Hf": 0.75, "Gd": 0.0, "Sc": 0.01}, "threshold_shift_V": 0.103, "largest_force_left_eV_per_angstrom": 0.202, "dopants": {"Gd": {"effective_coordination_number": 5.14, "oxygen_bond_angstrom": 2.244, "share_of_its_oxygens_on_Si": 0.7, "share_of_its_oxygens_on_Hf": 0.3}, "Sc": {"effective_coordination_number": 4.74, "oxygen_bond_angstrom": 2.085, "share_of_its_oxygens_on_Si": 0.33, "share_of_its_oxygens_on_Hf": 0.81}}, "Si_O_Si_bridges": 41, "oxygens_on_one_Si": 14, "O_O_bonds": 0}, "structure_from_the_learned_potentials": {"cell_angstrom": [10.5, 10.5, 29.0], "elements": "Si Si O O O O O Si O O Si O O O Si O O O Si O O Si Si O O O O Si O O O O Si O Si O Si O Si O O O O O Si O Si Si Si O O Si Si O O O O O O Si O O O O O Si O Si Si O Si O O O O Hf O Hf Hf Hf O O O O O O Hf Hf Hf O O O Hf Hf Hf O O O O O Hf O O O O Hf Hf O O Hf O Hf O O O Hf Hf O O O Hf Hf O O Hf O Hf Hf O Hf O Hf O O O O O O O O O O O O O Gd Sc O Sc Sc O O O O O Gd Sc Sc O O O Sc O O", "tags": "00011101010000001100100100011011000111101101111110000000010110110001011022212212211211211212211211212222111122221212121212111122212211111111222211111111111111111111", "positions_angstrom": [[7.484, 8.54, 6.285], [7.099, 0.85, 6.274], [1.597, 6.34, 5.943], [7.204, 6.353, 11.83], [3.512, 6.623, 11.93], [8.561, 10.358, 11.518], [4.735, 9.194, 8.952], [2.306, 7.674, 11.439], [6.748, 2.186, 5.408], [0.423, 0.507, 10.812], [2.865, 2.581, 6.41], [6.34, 3.605, 7.518], [8.898, 7.745, 6.332], [1.711, 3.65, 5.974], [1.023, 4.974, 6.585], [5.766, 0.5, 7.174], [7.8, 4.556, 16.816], [7.627, 3.869, 12.162], [5.43, 6.338, 6.049], [4.28, 2.982, 5.77], [6.444, 0.945, 12.34], [6.027, 9.98, 8.424], [9.657, 0.68, 8.104], [6.508, 4.749, 9.86], [5.428, 6.012, 7.664], [2.886, 7.628, 7.9], [1.308, 4.886, 8.187], [2.086, 4.27, 13.977], [1.427, 6.615, 10.556], [9.919, 5.189, 6.393], [6.621, 0.136, 9.779], [9.917, 2.861, 11.602], [6.574, 5.019, 8.301], [10.076, 2.051, 8.898], [5.82, 3.424, 5.977], [1.596, 2.91, 10.128], [6.864, 10.299, 11.348], [2.663, 4.129, 12.459], [8.331, 3.088, 16.287], [6.456, 7.503, 5.619], [3.409, 4.638, 9.919], [9.547, 5.726, 10.671], [7.07, 8.876, 7.834], [9.984, 2.997, 16.307], [3.618, 5.004, 11.503], [5.117, 4.682, 12.013], [6.614, 4.892, 11.46], [7.149, 7.69, 12.75], [9.777, 9.88, 10.537], [3.097, 2.569, 8.01], [2.08, 8.963, 5.814], [1.762, 10.338, 6.644], [2.645, 7.499, 6.295], [8.332, 1.097, 7.294], [2.472, 10.2, 8.088], [7.482, 9.965, 5.474], [10.321, 6.966, 8.344], [2.72, 8.789, 10.345], [4.007, 6.961, 5.606], [10.424, 6.864, 9.993], [1.718, 8.444, 12.686], [2.395, 1.121, 5.89], [9.315, 9.928, 9.016], [10.196, 0.911, 13.79], [0.201, 0.15, 6.974], [9.241, 6.435, 7.222], [7.943, 5.784, 7.914], [0.228, 2.125, 10.424], [3.154, 8.936, 8.822], [10.114, 8.33, 10.762], [2.349, 3.777, 8.999], [5.884, 4.93, 5.321], [5.467, 4.066, 21.662], [5.469, 7.566, 21.656], [7.995, 0.572, 21.856], [9.672, 6.204, 20.001], [7.992, 7.57, 21.853], [4.21, 0.566, 23.24], [4.64, 0.108, 19.752], [9.46, 4.068, 23.251], [2.74, 7.563, 21.846], [0.578, 4.911, 13.764], [2.527, 0.425, 15.906], [0.22, 0.579, 21.658], [8.924, 7.343, 16.181], [4.283, 8.671, 15.624], [4.212, 4.064, 23.245], [3.962, 5.289, 17.38], [0.685, 1.411, 15.422], [5.5, 2.318, 23.619], [1.091, 8.825, 17.889], [0.216, 4.066, 21.668], [9.461, 7.569, 23.24], [9.469, 8.936, 17.323], [7.209, 3.91, 18.884], [3.061, 2.312, 23.674], [4.104, 6.328, 19.266], [1.031, 2.448, 19.954], [0.252, 9.321, 23.602], [7.895, 2.291, 17.664], [1.629, 9.317, 22.135], [0.218, 7.565, 21.658], [2.744, 0.569, 21.849], [3.062, 9.314, 23.66], [7.176, 5.856, 19.973], [0.897, 0.555, 19.391], [0.606, 3.63, 18.133], [1.213, 6.081, 19.846], [8.311, 5.824, 23.673], [9.464, 0.57, 23.243], [5.471, 0.576, 21.66], [1.625, 2.316, 22.148], [9.379, 4.425, 19.099], [5.5, 9.317, 23.607], [5.39, 0.596, 17.972], [6.877, 5.818, 22.145], [10.383, 6.042, 15.416], [7.992, 4.069, 21.865], [0.533, 5.315, 17.091], [3.062, 5.819, 23.671], [5.81, 7.345, 19.513], [6.879, 9.321, 22.143], [0.008, 9.935, 15.851], [8.585, 8.156, 13.255], [5.591, 9.214, 17.022], [6.91, 2.21, 19.986], [4.209, 7.563, 23.235], [1.624, 5.813, 22.147], [8.313, 9.32, 23.671], [2.36, 7.613, 19.06], [0.251, 5.821, 23.619], [6.876, 2.32, 22.15], [7.566, 9.801, 17.083], [6.518, 9.389, 19.945], [9.28, 7.627, 18.884], [2.836, 7.055, 17.194], [5.418, 4.18, 18.213], [1.95, 2.846, 14.739], [1.865, 9.354, 20.128], [8.689, 5.469, 14.352], [8.313, 2.319, 23.679], [5.5, 5.818, 23.612], [0.252, 2.316, 23.622], [2.741, 4.065, 21.862], [5.24, 5.748, 15.886], [10.399, 9.145, 13.652], [2.095, 8.861, 16.156], [4.265, 8.86, 18.8], [3.153, 1.75, 17.27], [7.614, 0.636, 18.744], [0.951, 7.66, 15.045], [2.681, 3.723, 17.612], [7.772, 2.485, 14.953], [1.051, 1.63, 17.571], [6.24, 7.287, 14.054], [8.267, 1.869, 12.967], [4.3, 6.858, 14.555], [7.295, 6.19, 15.624], [3.037, 0.972, 19.068], [6.416, 8.81, 11.807], [6.287, 7.465, 17.598], [9.432, 4.834, 12.396], [2.945, 5.34, 14.843], [9.519, 0.032, 18.822]]}, "structure_after_r2SCAN": {"cell_angstrom": [10.5, 10.5, 29.0], "elements": "Si Si O O O O O Si O O Si O O O Si O O O Si O O Si Si O O O O Si O O O O Si O Si O Si O Si O O O O O Si O Si Si Si O O Si Si O O O O O O Si O O O O O Si O Si Si O Si O O O O Hf O Hf Hf Hf O O O O O O Hf Hf Hf O O O Hf Hf Hf O O O O O Hf O O O O Hf Hf O O Hf O Hf O O O Hf Hf O O O Hf Hf O O Hf O Hf Hf O Hf O Hf O O O O O O O O O O O O O Gd Sc O Sc Sc O O O O O Gd Sc Sc O O O Sc O O", "tags": "00011101010000001100100100011011000111101101111110000000010110110001011022212212211211211212211211212222111122221212121212111122212211111111222211111111111111111111", "positions_angstrom": [[7.484, 8.54, 6.285], [7.099, 0.85, 6.274], [1.597, 6.34, 5.943], [7.156, 6.088, 11.868], [3.482, 6.487, 11.977], [8.51, 10.168, 11.507], [4.735, 9.194, 8.952], [2.321, 7.595, 11.444], [6.748, 2.186, 5.408], [0.374, 0.471, 10.807], [2.865, 2.581, 6.41], [6.34, 3.605, 7.518], [8.898, 7.745, 6.332], [1.711, 3.65, 5.974], [1.023, 4.974, 6.585], [5.766, 0.5, 7.174], [7.483, 4.256, 16.752], [7.505, 3.616, 12.002], [5.43, 6.338, 6.049], [4.28, 2.982, 5.77], [6.338, 0.625, 12.403], [6.027, 9.98, 8.424], [9.657, 0.68, 8.104], [6.394, 4.708, 9.832], [5.428, 6.012, 7.664], [2.886, 7.628, 7.9], [1.308, 4.886, 8.187], [1.866, 4.056, 13.955], [1.421, 6.546, 10.572], [9.919, 5.189, 6.393], [6.623, 0.096, 9.794], [9.878, 2.806, 11.597], [6.574, 5.019, 8.301], [10.076, 2.051, 8.898], [5.82, 3.424, 5.977], [1.58, 2.868, 10.123], [6.812, 10.083, 11.326], [2.548, 4.021, 12.47], [8.048, 2.801, 16.225], [6.456, 7.503, 5.619], [3.371, 4.593, 9.927], [9.508, 5.701, 10.636], [7.07, 8.876, 7.834], [9.697, 2.71, 16.22], [3.529, 4.865, 11.52], [5.016, 4.489, 12.029], [6.489, 4.691, 11.425], [7.042, 7.469, 12.708], [9.754, 9.828, 10.509], [3.097, 2.569, 8.01], [2.08, 8.963, 5.814], [1.762, 10.338, 6.644], [2.645, 7.499, 6.295], [8.332, 1.097, 7.294], [2.472, 10.2, 8.088], [7.482, 9.965, 5.474], [10.321, 6.966, 8.344], [2.73, 8.712, 10.349], [4.007, 6.961, 5.606], [10.427, 6.816, 9.987], [1.784, 8.321, 12.74], [2.395, 1.121, 5.89], [9.308, 9.906, 8.992], [10.049, 0.729, 13.682], [0.201, 0.15, 6.974], [9.241, 6.435, 7.222], [7.943, 5.784, 7.914], [0.209, 2.095, 10.431], [3.154, 8.936, 8.822], [10.166, 8.298, 10.762], [2.321, 3.746, 8.991], [5.884, 4.93, 5.321], [5.066, 3.686, 21.493], [5.068, 7.187, 21.486], [7.593, 0.193, 21.687], [9.321, 5.893, 19.828], [7.59, 7.191, 21.684], [3.809, 0.186, 23.07], [4.391, -0.172, 19.549], [9.059, 3.689, 23.082], [2.339, 7.184, 21.677], [0.393, 4.738, 13.681], [2.263, 0.169, 15.799], [-0.182, 0.2, 21.489], [8.661, 7.051, 16.091], [4.01, 8.387, 15.483], [3.81, 3.685, 23.076], [3.614, 5.013, 17.112], [0.454, 1.165, 15.357], [5.099, 1.939, 23.45], [0.795, 8.524, 17.728], [-0.185, 3.687, 21.499], [9.059, 7.19, 23.071], [9.215, 8.663, 17.171], [6.816, 3.587, 18.751], [2.66, 1.932, 23.505], [3.749, 6.016, 19.071], [0.741, 2.085, 19.843], [-0.149, 8.941, 23.433], [7.61, 1.993, 17.595], [1.227, 8.937, 21.966], [-0.183, 7.186, 21.488], [2.343, 0.19, 21.68], [2.66, 8.935, 23.491], [6.784, 5.505, 19.811], [0.615, 0.212, 19.23], [0.31, 3.345, 18.046], [0.862, 5.736, 19.686], [7.909, 5.445, 23.504], [9.062, 0.191, 23.074], [5.07, 0.197, 21.491], [1.223, 1.937, 21.979], [9.043, 4.099, 18.97], [5.099, 8.938, 23.438], [5.077, 0.29, 17.753], [6.475, 5.439, 21.975], [10.112, 5.805, 15.328], [7.591, 3.69, 21.696], [0.218, 5.021, 16.985], [2.661, 5.44, 23.502], [5.439, 7.012, 19.34], [6.478, 8.941, 21.974], [-0.273, 9.704, 15.721], [8.491, 7.874, 13.216], [5.32, 8.919, 16.857], [6.429, 1.829, 19.818], [3.808, 7.184, 23.065], [1.223, 5.434, 21.978], [7.912, 8.94, 23.502], [2.028, 7.278, 18.914], [-0.15, 5.442, 23.45], [6.475, 1.941, 21.981], [7.286, 9.478, 16.964], [6.18, 9.044, 19.798], [8.987, 7.33, 18.727], [2.527, 6.784, 17.043], [5.077, 3.89, 17.984], [1.696, 2.614, 14.661], [1.468, 8.965, 19.978], [8.453, 5.142, 14.298], [7.911, 1.939, 23.509], [5.099, 5.438, 23.442], [-0.149, 1.936, 23.453], [2.34, 3.686, 21.693], [4.989, 5.51, 15.702], [10.28, 8.974, 13.483], [1.852, 8.586, 16.017], [3.96, 8.561, 18.652], [2.905, 1.495, 17.165], [7.329, 0.303, 18.612], [0.67, 7.41, 14.915], [2.36, 3.448, 17.515], [7.456, 2.193, 14.907], [0.765, 1.356, 17.473], [6.059, 7.137, 13.976], [8.135, 1.695, 12.94], [4.084, 6.656, 14.369], [7.021, 5.901, 15.566], [2.727, 0.588, 18.922], [6.403, 8.551, 11.654], [5.981, 7.166, 17.455], [9.254, 4.714, 12.317], [2.702, 5.065, 14.924], [9.243, -0.283, 18.655]]}, "run_times": ["melt and quench of 2 cells with the learned potential PET-MAD, 64 runs (164 atoms): 2,049 to 6,253 s each on 4 vCPUs (AMD EPYC, Intel Xeon).", "r²SCAN relaxation in VASP, 128 runs (164 atoms): 1,185 to 4,456 s each on 16 vCPUs (AMD EPYC, Intel Xeon).", "HSE06 single point in VASP, 4 runs (164 atoms): 1,251 to 1,996 s each on 16 vCPUs (AMD EPYC, Intel Xeon)."]}